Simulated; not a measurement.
{"formula": "Ca2TeS", "space_group": "P6_3/mmc", "property": "Bader charges", "method": {"name": "r²SCAN+rVV10, with Bader's analysis of the density", "program": "our DFT code", "known_error": "In our tests on over 100 crystals, our DFT code's and VASP's mean charges of an element differed by 0.01 e in the median, and by about 0.3 e at most, in perchlorates, where our DFT code's match a calculation with all the electrons."}, "notes": ["A Bader charge is not an oxidation state: in a salt it's usually smaller, and in an alloy it also counts how the atoms share the space.", "Our own script averages the atoms' charges, and gives any maximum of the density on a bond between two like atoms of a non-metal or metalloid to those atoms.", "The values leave out spin–orbit coupling.", "The remaining notes are on the crystal's structure and ground state.", "The gap in r²SCAN+rVV10 is typically 20 to 30% too narrow, by our tests.", "With spin–orbit coupling a gap in r²SCAN+rVV10 is usually too narrow, so it needn't be nearer the real one than the gap without."], "structure": {"cell": {"a": 4.222, "c": 14.106}, "sites": [["Ca", "4f", "1/3", "2/3", 0.6113], ["Te", "2c", "1/3", "2/3", 0.25], ["S", "2a", 0, 0, 0]], "relaxed_in": "r²SCAN+rVV10", "starting_structure": "a calculated one from the Alexandria database"}, "values": {"mean_charges_e": {"Ca": 1.49, "Te": -1.43, "S": -1.55}, "mean_basin_volumes_Å3": {"Ca": 14.0, "Te": 45.5, "S": 35.4}}, "ground_state": {"method": "r²SCAN+rVV10", "program": "our DFT code", "energy_above_hull_meV_per_atom": 62, "magnetic_order": "none"}, "run_times": {"this_property": ["Our DFT code, r²SCAN+rVV10 single point with Bader charges (8 atoms, 243 k-points): 17 s on 4 vCPUs (AMD EPYC)."]}}